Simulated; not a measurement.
{"formula": "LaIrZn", "space_group": "Pnma", "property": "Mössbauer parameters", "of": {"nucleus": "193Ir"}, "method": {"name": "r²SCAN", "program": "dft", "known_error": "These runs use's own PAW data, which differ from the ground state's."}, "notes": ["Spin–orbit coupling is left out, which can move the gradients at and beside Ir. In our tests it moved some heavy elements' by next to nothing, and Bi's in Bi₂Se₃ by over half."], "structure": {"cell": {"a": 7.181, "b": 4.177, "c": 8.276}, "sites": [["La", "4c", 0.0321, 0.25, 0.1879], ["Ir", "4c", 0.2652, 0.25, 0.8815], ["Zn", "4c", 0.1398, 0.25, 0.5633]], "relaxed_in": "r²SCAN", "starting_structure": "a guess, made by putting other elements into another crystal's structure, and relaxing or resizing it with learned potentials"}, "values": {"sites": {"Ir": {"isomer_shift_mm_per_s": 1.67, "quadrupole_splitting_mm_per_s": -3.59, "Vzz_1e21_V_per_m2": -21.3, "asymmetry": 0.78, "Vzz_axis": "towards a neighbouring Zn"}}}, "ground_state": {"method": "r²SCAN", "program": "dft", "energy_above_hull_meV_per_atom": 8, "magnetic_order": "none"}, "notes_on_the_results": {"notes": ["The parameters are for atoms at rest. Velocities are for the γ ray of 73 keV. The splitting has the sign of eQVzz, for the ground level's tabulated quadrupole moment Q of +751 mb (Stone, IAEA, INDC(NDS)-0833, 2021).", "By Löwdin's projections in the DFT code, Ir's d orbitals hold 8.34 electrons, and dxy + dx²−y² − (dxz + dyz)/2 − dz² is −0.01, with z along the axis of Vzz. These counts move charge from anions to cations, so they compare only between sites with like neighbours, and to about 0.03 electron. A positive imbalance makes Vzz more positive, but uneven p orbitals, which aren't counted, often outweigh it.", "The isomer shift is against Ir metal, from the density at the nucleus by a straight line that is fitted to the measured shifts of 7 sites. So few sites make the known error itself unsure, and five of them are complex ions, which we calculated in salts of our own choice.", "The remaining notes are on the crystal's structure and ground state.", "The crystal lies 8 meV per atom above another structure of this formula, one built by analogy with a form of LaRhZn, in space group Pnma too but with its atoms arranged differently."]}, "run_times": {"this_property": ["r²SCAN single point with electric field gradients (12 atoms, 756 k-points): 3.4 min on 4 vCPUs (Intel Xeon).", "r²SCAN single point with electric field gradients on a coarser k-mesh as a check (12 atoms, 360 k-points): 24 s on 4 vCPUs (Intel Xeon).", "r²SCAN single point (12 atoms, 360 k-points): 18 s on 16 vCPUs (AMD EPYC).", "Together these used 20 vCPU-minutes."]}}